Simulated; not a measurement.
{"formula": "Au2ZnGa2", "space_group": "P-3m1", "property": "optical response and colour of a metal", "method": {"name": "r²SCAN", "program": "dft", "known_error": "In our tests on 21 metals, its reflectance near 633 nm missed the measured one by 4 percentage points in the median, but by 19 to 28 in copper, TiN and AuAl₂, and in an earlier test by 38 in VN."}, "notes": ["The spectrum is that of independent particles, without local fields or spin–orbit coupling. The free electrons' damping isn't calculated, but taken as 0.1 eV. The transitions between bands are smeared by 0.1 eV, and their lifetimes, which would smooth peaks and dips, are left out.", "A reflectance is a flat surface's at normal incidence, and the colour is that of its mirror reflection in daylight. They and ε are means over polarisations. The film is free-standing and has that mean ε, and the sunlight is AM1.5G. The sphere is far smaller than the wavelength, and a value for a range is a mean over photon energy. The dip is the lowest clear local minimum from 390 to 750 nm, and its place is only rough.", "r²SCAN puts the filled d bands of Au too high, so any transitions from them begin too low, in a true metal by some tenths of an eV.", "The lowest plasmon is taken as the first energy at which ε₁ rises through zero with an ε₂ under 2, or under 5 if that zero is sharp. The strongest peak of energy loss can lie far higher. Over 8 eV ε₁ often grazes zero, so the plasmon can be many eV wide, and another zero could have counted. Its energy hasn't been tested against measurement."], "structure": {"cell": {"a": 4.413, "c": 5.285}, "sites": [["Au", "2d", "1/3", "2/3", 0.1805], ["Zn", "1a", 0, 0, 0], ["Ga", "2d", "1/3", "2/3", 0.6621]], "relaxed_in": "r²SCAN", "starting_structure": "a calculated one from the Alexandria database"}, "values": {"unscreened_plasma_energy_of_free_electrons_eV": 6.18, "least_unscreened_plasma_energy_over_polarisations_eV": 6.13, "polarisation_of_plasmon_and_onset": "none, as they are those of the mean ε", "lowest_plasmon_eV": 13.17, "interband_onset_eV": null, "reflectance_percent": {"450 nm": 68, "550 nm": 66, "633 nm": 63, "650 nm": 62}, "permittivity_at_633_nm": {"ε1": -3.3, "ε2": 32}, "dip_in_reflectance": {"wavelength_nm": 730, "reflectance_percent": 60}, "interband_ε2": {"0.5 eV": 49, "0.75 eV": 39, "1 eV": 36, "1.25 eV": 33, "1.5 eV": 30, "2 eV": 31, "3 eV": 16, "5 eV": 3.3}, "plasmonic_quality_−ε1/ε2_at_633_nm": 0.1, "colour_CIELAB": {"L*": 85, "a*": -2, "b*": -3, "C*": 3}, "sunlight_absorbed_by_an_opaque_piece_percent": 32, "daylight_through_a_10_nm_film_percent": 13, "width_of_hyperbolic_range_eV": 0.0, "absorption_of_a_small_sphere_in_water_um2_per_um3": {"400 to 700 nm": 8.9, "700 to 1350 nm": 4.6}, "mean_interband_ε2_from_800_to_2500_nm": 36}, "ground_state": {"method": "r²SCAN", "program": "dft", "energy_above_hull_meV_per_atom": 61, "magnetic_order": "none"}, "notes_on_the_results": {"notes": ["The free electrons' plasma energy is 6.18 eV (6.1 across c and 6.3 along c). With the transitions between bands, the lowest plasmon lies at 13.17 eV, where the mean ε₁ rises through zero and ε₂, with the free electrons' part, is 1.2.", "The mean ε₂ of the transitions between bands is already over 1 at 0.3 eV, the lowest energy that is looked at, so no onset is given. A clear window, in which it stays under 1 just above the plasmon, is looked for only where the plasmon lies under 5 eV.", "At 633 nm, by axis, ε is 4.6 + 29i across c and −19 + 37i along c. Depending on the polarisation, it reflects 57% across c and 73% along c, a contrast of 15 points by the unrounded values.", "The absorption of a small sphere of it in water has no strong, clear peak between 0.5 and 5 eV, but rises to 162 μm² per μm³ by 5 eV. The sphere's plasmon needs ε₁ near −3.5 and a small ε₂.", "From 1.47 eV to 2.14 eV, ε₁ is negative for one polarisation and positive for another. But to count as hyperbolic it has to be larger in size than ε₂ in both, and no such range is 0.05 eV wide. Within that stretch it comes nearest at 1.80 eV, where ε is 5.4 + 26i across c and −18 + 40i along c."]}, "run_times": {"this_property": ["r²SCAN single point with independent-particle optics (5 atoms, 800 k-points, 66 bands, k·p interpolation between the k-points): 39 s on 4 vCPUs (AMD EPYC)."]}}